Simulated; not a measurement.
{"formula": "Na4TiO4", "space_group": "P-1", "property": "electric field gradients and quadrupole couplings", "method": {"name": "r²SCAN", "program": "dft", "known_error": "In our tests on 74 crystals, 83 quadrupole couplings of various elements lay typically 10% from the measured ones, and within 25% four times in five, though small ones can be far off."}, "notes": ["The gradients are for atoms at rest. Vzz is the tensor's principal value of largest size. A coupling is the size of eQVzz/h, for the isotope's tabulated quadrupole moment Q (Stone, IAEA, INDC(NDS)-0833, 2021). A site's number counts its element's sites in the structure's order.", "The remaining notes are on the crystal's structure and ground state.", "In a wide-gap oxide of Ti, V, Nb, Ta, Mo or W, the gap in r²SCAN is typically 0 to 15% below the measured edge of absorption, by our tests."], "caution": "The crystal's structure or ground state is in some doubt; see the notes after the results.", "values": {"sites": {"Na1": {"Vzz_1e21_V_per_m2": 1.2, "asymmetry": 0.17, "Vzz_axis": "towards a neighbouring O", "isotope": "23Na", "quadrupole_coupling_size_MHz": 3.02, "highest_NQR_line_MHz": 1.52}, "Na2": {"Vzz_1e21_V_per_m2": -1.11, "asymmetry": 0.3, "Vzz_axis": "towards a neighbouring O", "isotope": "23Na", "quadrupole_coupling_size_MHz": 2.8, "highest_NQR_line_MHz": 1.42}, "Na3": {"Vzz_1e21_V_per_m2": -1.38, "asymmetry": 0.57, "Vzz_axis": "at 41° to its shortest bond (to O)", "isotope": "23Na", "quadrupole_coupling_size_MHz": 3.46, "highest_NQR_line_MHz": 1.82}, "Na4": {"Vzz_1e21_V_per_m2": 1.62, "asymmetry": 0.41, "Vzz_axis": "at 87° to its shortest bond (to O)", "isotope": "23Na", "quadrupole_coupling_size_MHz": 4.08, "highest_NQR_line_MHz": 2.1}, "Ti": {"Vzz_1e21_V_per_m2": -2.8, "asymmetry": 0.22, "isotope": "49Ti", "quadrupole_coupling_size_MHz": 16.7, "highest_NQR_line_MHz": 3.56}, "O1": {"Vzz_1e21_V_per_m2": -0.81, "asymmetry": 0.49, "isotope": "17O", "quadrupole_coupling_size_MHz": 0.499, "highest_NQR_line_MHz": 0.144}, "O2": {"Vzz_1e21_V_per_m2": -0.74, "asymmetry": 0.16, "isotope": "17O", "quadrupole_coupling_size_MHz": 0.458, "highest_NQR_line_MHz": 0.137}, "O3": {"Vzz_1e21_V_per_m2": -0.83, "asymmetry": 0.78, "isotope": "17O", "quadrupole_coupling_size_MHz": 0.516, "highest_NQR_line_MHz": 0.142}, "O4": {"Vzz_1e21_V_per_m2": -1.0, "asymmetry": 0.66, "isotope": "17O", "quadrupole_coupling_size_MHz": 0.617, "highest_NQR_line_MHz": 0.173}}}, "structure": {"cell": {"a": 5.728, "b": 5.74, "c": 8.65, "alpha": 81.75, "beta": 71.49, "gamma": 68.33}, "sites": [["Na", "2i", 0.0207, 0.266, 0.4351], ["Na", "2i", 0.1098, 0.7266, 0.1845], ["Na", "2i", 0.2583, 0.2424, 0.0114], ["Na", "2i", 0.4444, 0.2428, 0.6013], ["Ti", "2i", 0.342, 0.72, 0.7579], ["O", "2i", 0.1358, 0.5259, 0.8046], ["O", "2i", 0.2055, 0.9759, 0.6232], ["O", "2i", 0.3336, 0.4719, 0.3643], ["O", "2i", 0.3501, 0.842, 0.9374]], "relaxed_in": "r²SCAN", "starting_structure": "a calculated one from the Materials Project"}, "ground_state": {"method": "r²SCAN", "program": "dft", "energy_above_hull_meV_per_atom": 0, "magnetic_order": "none"}, "notes_on_the_results": {"notes": ["The remaining notes are on the crystal's structure and ground state.", "Learned potentials relaxed some other structures of this formula and put them higher, and DFT didn't calculate them, so one may still be lower."]}, "run_times": {"this_property": ["r²SCAN single point with electric field gradients (18 atoms, 168 k-points): 10 s on 16 vCPUs (AMD EPYC)."]}}